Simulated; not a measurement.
{"formula": "K2AgRhBr6", "space_group": "P-3m1", "property": "effective masses", "method": {"name": "r²SCAN+rVV10 without spin–orbit coupling or phonons, as the bare bands' conductivity masses, averaged over each edge's carriers at 300 K", "program": "The DFT code and BoltzTraP2 26.3.1", "known_error": "We have no test on the edges of a gap that may lie between d levels, whose masses depend strongly on the functional."}, "notes": ["A carrier's mass is the harmonic mean over directions.", "The distance to the next band is the least at one k-point, among the states within 0.1 eV of the edge.", "The remaining notes are on the crystal's structure and ground state.", "r²SCAN+rVV10 puts Cu's and Ag's filled d levels too high, so such a compound's gap is typically 1 to 2 eV too narrow, and can close."], "caution": "Some of these results are doubtful; see the notes after them.", "structure": {"cell": {"a": 7.201, "c": 6.762}, "sites": [["K", "2d", "1/3", "2/3", 0.314], ["Ag", "1a", 0, 0, 0], ["Rh", "1b", 0, 0, 0.5], ["Br", "6i", 0.1645, 0.8355, 0.713]], "relaxed_in": "r²SCAN+rVV10", "starting_structure": "a calculated one, made by putting other elements into a structure from the Materials Project or the Crystallography Open Database and relaxing it with the learned potential PET-OMat"}, "values": {"electron_mass_mₑ": 1.0, "electron_masses_by_direction_mₑ": {"in the ab plane": 0.71, "along c": 5.7}, "electron_density_of_states_mass_mₑ": 2.6, "effective_density_of_conduction_states_at_300_K_per_cm3": 1.1e+20, "conduction_bottom_at": "L", "distance_to_the_next_conduction_band_eV": 0.49, "hole_mass_mₑ": 2.8, "hole_masses_by_direction_mₑ": {"in the ab plane": 3.7, "along c": 1.8}, "hole_density_of_states_mass_mₑ": 5.2, "effective_density_of_valence_states_at_300_K_per_cm3": 3e+20, "valence_top_at": "M", "distance_to_the_next_valence_band_eV": 0.0}, "ground_state": {"method": "r²SCAN+rVV10", "program": "dft", "energy_above_hull_meV_per_atom": 33, "magnetic_order": "none"}, "notes_on_the_results": {"notes": ["The gap of these bands, 1.25 eV, is well under HSE06's with spin–orbit coupling, 2.25, but HSE06 can overstate the gaps of such compounds, so either may be the nearer."]}, "run_times": {"this_property": ["r²SCAN+rVV10 single point with band energies (10 atoms, 48 k-points, bands at 27 k-points): 17 s on 4 vCPUs (Intel Xeon).", "r²SCAN+rVV10 single point with band energies, 4 runs (10 atoms, 48 k-points): from 10 s (bands at 171 k-points) to 18 s (bands at 320 k-points) on 16 vCPUs (Intel Xeon), summing to 56 s.", "BoltzTraP2, band interpolation and Boltzmann transport (10 atoms, 4 bands, 417 irreducible k-points): 5 s on 4 vCPUs (AMD EPYC).", "Together these used 16 vCPU-minutes."]}}